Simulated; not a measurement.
{"formula": "Cu2ZnSnSe4", "space_group": "I-42m", "property": "relaxed structure and ground state", "method": {"name": "AM05", "program": "VASP 6.6.1", "in_general": "The crystal is relaxed with density functional theory in VASP, a plane-wave PAW code, using AM05, a GGA functional, with spin. DFT starts from a learned potential's guess (PET-MAD or PET-OMat) where that lies near the starting structure, and from the starting structure too where the guess goes far. A few collinear magnetic orders are tried wherever a moment survives, and the relaxation keeps the starting symmetry unless such an order lowers it. All this is at 0 K, for perfectly ordered crystals, without zero-point energy, spin–orbit coupling, a Hubbard U or long-range dispersion forces. VASP gives the energies, forces and stresses, and our own optimiser moves the atoms and the cell, with the stress corrected for the finite cutoff."}, "values": {"volume_Å3_per_atom": 22.84, "density_g_per_cm3": 5.7, "formation_energy_eV_per_atom": -0.363, "band_gap_eV": 0.0, "magnetic_order": "none"}, "structure": {"cell": {"a": 5.676, "c": 11.346}, "sites": [["Cu", "4d", 0, 0.5, 0.25], ["Zn", "2a", 0, 0, 0], ["Sn", "2b", 0, 0, 0.5], ["Se", "8i", 0.2401, 0.2401, 0.1357]], "relaxed_in": "AM05", "starting_structure": "a calculated one from the Materials Project", "before_relaxation": {"space_group": "I-42m", "cell": {"a": 5.758, "c": 11.521}, "sites": [["Cu", "4d", 0, 0.5, 0.25], ["Zn", "2a", 0, 0, 0], ["Sn", "2b", 0, 0, 0.5], ["Se", "8i", 0.2409, 0.2409, 0.1352]]}}, "notes_on_the_results": {"notes": ["Relaxed Cu₂ZnSnSe₄: space group I-42m, 8 atoms in the primitive cell, 22.84 Å³ per atom, 5.70 g/cm³", "Neighbours: Cu has 4 Se at 2.39 Å [CuSe₄ tetrahedron, angles 107 to 114°]. Zn has 4 Se at 2.47 Å [ZnSe₄ tetrahedron, angles 103 to 113°]. Sn has 4 Se at 2.59 Å [SnSe₄ tetrahedron]. Se has 2 Cu at 2.39 Å, 1 Zn at 2.47 Å and 1 Sn at 2.59 Å.", "Formation energy: −0.363 eV per atom, from fcc Cu (space group Fm-3m), hcp Zn (space group P6_3/mmc), grey Sn (space group Fd-3m) and trigonal Se (space group P3_121).", "Magnetism: no moments. No lower state came from starting with parallel spins.", "Band gap (AM05): none, or under 0.05 eV, as the valence and conduction bands touch or nearly do. The density of states at the Fermi level, averaged over about 0.1 eV, is 0.03 per eV per atom."], "on_the_method": {"caveats": ["This is the stannite ordering. Neutron studies find the kesterite ordering, with Cu and Zn partly mixed."]}}, "run_times": {"this_calculation": ["VASP, AM05 single point, 4 runs (8 atoms): from 29 s (32 k-points, spin-polarised, light settings) to 56 s (147 k-points, spin-polarised, light settings) on 16 vCPUs, summing to 2.5 min.", "The learned potential PET-OMat, finite-difference Hessian to precondition DFT's relaxation (8 atoms): 10 s on 4 vCPUs (AMD EPYC).", "VASP, AM05 relaxation (8 atoms, 147 k-points, 3 steps): 2.3 min on 16 vCPUs (Intel Xeon).", "VASP, AM05 single point with band energies (8 atoms, 245 k-points, bands at 247 k-points): 2.9 min on 16 vCPUs (Intel Xeon).", "Together these used 2.1 vCPU-hours."]}}